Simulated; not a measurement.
{"formula": "Fe2Ge3O8", "space_group": "C2/m", "property": "magnetic ordering temperature, exchange couplings and magnons", "method": {"name": "r²SCAN+U (U = 2.5 eV on Fe) fit to collinear orders' energies, with a classical Monte Carlo", "program": "The DFT code and UppASD 6.0.2", "known_error": "On oxides and fluorides with a U it was mostly too low, and came within a quarter of the measured ordering temperature for 7 of 9 in our first test but only 1 of 11 in a second, where it gave 0.1 to 2 times the measured one, and it was far too high for a ferromagnetic iodide."}, "notes": ["The couplings are from the energies of collinear orders, with the relaxed crystal held. 19 runs were made, in cells of up to 26 atoms. The k-meshes have 32 to 72 points.", "The magnons are from linear spin-wave theory without anisotropy.", "The Curie–Weiss temperature is much rougher than an ordering temperature, and can have the wrong sign where couplings compete.", "A coupling's neighbours are the number of such pairs that an atom of its first site has, on average.", "With the same couplings, quantum spins S would have mean-field and Curie–Weiss temperatures (S + 1)/S times as large as these classical ones.", "With a U the couplings and magnons may still be too strong. Classical spins order too low, which can hide that in the temperature.", "The remaining notes are on the crystal's structure and ground state.", "In our tests on oxides, the gap in r²SCAN with a U missed measured ones by 0.5 eV on average, and was about as often too wide as too narrow.", "r²SCAN+U can choose the wrong magnetic order, or give one to a crystal that really has none."], "values": {"neel_temperature_K": 12, "mean_field_temperature_K": 19, "curie_weiss_temperature_K": 0.92, "model_keeps_the_order": true, "magnon_bandwidth_meV": 4.6, "fastest_magnon_speed_km_per_s": 0.82, "slowest_magnon_speed_km_per_s": 0.42, "mean_spins_with_what_they_induce_μB": {"Fe": 4.0}, "chief_couplings": [{"pair": "Fe–Fe", "distance_Å": 3.25, "neighbours": 2, "spins": "parallel", "J_meV": 1.65}, {"pair": "Fe–Fe", "distance_Å": 4.21, "neighbours": 1, "spins": "parallel", "J_meV": -0.02}, {"pair": "Fe–Fe", "distance_Å": 4.6, "neighbours": 2, "spins": "opposed", "J_meV": -0.33}, {"pair": "Fe–Fe", "distance_Å": 4.9, "neighbours": 2, "spins": "opposed", "J_meV": -0.03}, {"pair": "Fe–Fe", "distance_Å": 5.73, "neighbours": 2, "spins": "parallel", "J_meV": -0.21}, {"pair": "Fe–Fe", "distance_Å": 5.81, "neighbours": 4, "spins": "parallel", "J_meV": 0.03}, {"pair": "Fe–Fe", "distance_Å": 6.09, "neighbours": 1, "spins": "opposed", "J_meV": -0.06}, {"pair": "Fe–Fe", "distance_Å": 6.17, "neighbours": 1, "spins": "parallel", "J_meV": -0.36}, {"pair": "Fe–Fe", "distance_Å": 6.31, "neighbours": 1, "spins": "opposed", "J_meV": -1.37}, {"pair": "Fe–Fe", "distance_Å": 6.8, "neighbours": 4, "spins": "opposed", "J_meV": -0.05}]}, "structure": {"cell": {"a": 10.103, "b": 5.729, "c": 4.903, "beta": 103.5}, "sites": [["Fe", "4i", 0.2861, 0, 0.8776], ["Ge", "2a", 0, 0, 0], ["Ge", "4h", 0, 0.2583, 0.5], ["O", "4i", 0.099, 0, 0.3753], ["O", "4i", 0.3962, 0, 0.593], ["O", "8j", 0.1102, 0.2247, 0.8705]], "relaxed_in": "r²SCAN+U (U = 2.5 eV on Fe)", "starting_structure": "a calculated one from the Alexandria database"}, "ground_state": {"method": "r²SCAN+U", "program": "dft", "energy_above_hull_meV_per_atom": 36, "magnetic_order": "antiferromagnetic"}, "notes_on_the_results": {"notes": ["They are fitted to E = −Σ J e·e over pairs of unit vectors, so a positive J favours parallel spins. There are 10 couplings, out to 6.8 Å, which take in those of longer bonds. The fit has no separate term for one bond within that reach. The fit misses the energies by 0.02 meV per spin, where those energies span 5.0 meV per spin.", "All of one atom's couplings add up to: Fe +4.99 meV. In such a sum each counts as positive where it favours this order. In the model, parallel spins lie 2.4 meV per spin above this order, with the structure held.", "In the model this order is stable against every small turn, so no spiral, canting or other order lies lower."]}, "run_times": {"this_property": ["r²SCAN+U single point, 13 runs (spin-polarised): from 21 s (26 atoms, 36 k-points) to 55 s (26 atoms, 32 k-points) on 4 vCPUs (AMD EPYC), summing to 7.0 min.", "r²SCAN+U single point, 6 runs (26 atoms, spin-polarised): from 14 s (36 k-points) to 16 s (32 k-points) on 16 vCPUs (AMD EPYC), summing to 92 s.", "UppASD, classical Heisenberg Monte Carlo temperature scan with the model's ground state and spin waves (4 spins and 40 couplings per cell, supercells of some thousands of spins): 34 s on 16 vCPUs (AMD EPYC).", "Together these used 62 vCPU-minutes."]}}